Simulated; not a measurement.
{"formula": "Y5Fe2Au", "space_group": "I4/mcm", "property": "a calculation that gave no result", "of": {"calculation": "magnetocrystalline anisotropy", "settings": {"functional": "r2SCAN", "self-consistent": false}}, "method": {"name": "magnetocrystalline anisotropy, for the crystal as relaxed in r²SCAN", "program": "dft"}, "notes": ["The remaining notes are on the crystal's structure and ground state.", "r²SCAN puts the magnetic metals Cr, Fe and Co too low in energy beside many of their compounds, so one that has been made can seem unstable, most of all where that element is among its competing phases.", "r²SCAN can give a metal moments that are too large, or that the real one lacks, and can choose the wrong order."], "structure": {"cell": {"a": 7.357, "c": 14.636}, "sites": [["Y", "4c", 0, 0, 0], ["Y", "16l", 0.1765, 0.6765, 0.1434], ["Fe", "8h", 0.3917, 0.8917, 0], ["Au", "4a", 0, 0, 0.25]], "relaxed_in": "r²SCAN", "starting_structure": "a guess, made by putting other elements into a known structure and scaling its cell"}, "ground_state": {"method": "r²SCAN", "program": "dft", "energy_above_hull_meV_per_atom": 85, "magnetic_order": "ferromagnetic"}, "notes_on_the_results": {"notes": ["The anisotropy is not settled, since the finest k-mesh gives K = −1.12 MJ/m³, but only to within about 0.44. Spin–orbit coupling is added to the collinear state by second variation. In r²SCAN the spin moments within atomic spheres are Y1 −0.27, Y2 −0.23, Fe 2.42 μB. The net spin moment gives μ₀M = 0.12 T. The finest k-mesh has 3,375 points, with 214 empty bands and a smearing of 0.1 eV."]}, "run_times": {"this_calculation": ["r²SCAN single point with force-theorem magnetic anisotropy, 3 runs (16 atoms, 5×5×5 k-mesh, spin-polarised): from 2.0 min to 5.5 min (15×15×15 k-mesh for the non-self-consistent bands) on 16 vCPUs, summing to 12 min.", "pymatgen, Ewald sums of magnetic dipoles: 1 s on 4 vCPUs (Intel Xeon).", "Together these used 3.2 vCPU-hours."]}}